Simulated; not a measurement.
{"property": "core-level binding energies and their shifts (XPS)", "surface": "bare Co(0001)", "species": "Ru(chd)(CO)3 (tricarbonyl(1,3-cyclohexadiene)ruthenium), adsorbed whole. 1 of its C is bonded to 2 Co of the surface; its Ru is bonded to 1 Co of the surface; 2 of its C are each bonded to 3 Co of the surface; 2 of its O are each bonded to 1 Co of the surface; 1 of its O is bonded to 2 Co of the surface.", "structure_from": "r²SCAN+rVV10 in our DFT code relaxed it, after a search with a learned potential. It's the lowest structure found in which the adsorbate stays whole, and its reactions, which may lead lower, weren't searched for. In that functional it lies at -2.82 eV from the clean slab and the free adsorbate.", "series": ["Core levels after adsorption of compounds of Ru on bare Co(0001), changing the ligands", "Core levels after adsorption of Ru(chd)(CO)3 on the close-packed faces of bare metals, changing the metal", "Core levels after adsorption of Ru(chd)(CO)3 on the metals, nitrides and oxides that meet in selective deposition, changing the surface"], "slab": "The slab was cut from the bulk crystal, with 4 atomic layers. The lowest 2 are held at the bulk's places. Here its cell has 64 Co, Ru, 9 C, 8 H and 3 O in all, on 0.84 nm², which makes 1.19 of the added species per nm².", "definition": "A binding energy is the energy that takes one electron out of that atom's core shell, with the other electrons relaxed and the nuclei held, as in the main line of an X-ray photoelectron spectrum (XPS). It counts from the Fermi level. For a shift from a gas, the clean face's work function is added. A shift is this line less the other, so that a positive one is a higher binding energy. Its initial-state part is the change in the depth of the shell's Kohn–Sham level without a hole, and its final-state part is the rest, which is negative where the hole is better screened. Satellites, multiplets and vibrations are left out.", "method": "Plane-wave PAW DFT in VASP 6.6.1, in r²SCAN, RPBE and PBEsol, all on that one structure, with a cutoff of 450 eV, real-space projectors, Gaussian smearing of 0.15 eV, a shifted 3×3 mesh, and the Coulomb kernel cut off across the vacuum. The PAW files are Co, Ru, C, H and O. Each energy is the difference of two self-consistent total energies, with and without the hole (ΔSCF). The hole is spherical and has no spin, and the rest of the core is frozen. The runs are spin-polarised, with a free moment. The electron goes to the Fermi level. Our own classical correction, for a charge and its mirror image with the calculated dipole, takes out the repulsion of the hole's periodic images. Charges are Bader's, from critic2, and count the hole's own. They're only a rough guide to a shift, since a hole makes its atom's basin swell, and the border between two atoms of one element moves easily. So a species' gain of Bader electrons overstates what the hole draws from the slab, most of all where its atom is bonded to the surface. A bond here is a distance within about 0.4 Å of the sum of two covalent radii.", "scale": "The calculation gives only differences, so each functional is made to match one measured line of each element, which no shift depends on: Ru 3d5/2 at 280 eV from the Fermi level in ruthenium (as given by the X-Ray Data Booklet); O 1s at 539.9 eV in H2O gas (as given by Ozaki et al., 2016); C 1s at 290.84 eV in CH4 gas (as given by Wang and Chong, 2025); Co 2p3/2 at 778.06 eV from the Fermi level in CoTe₂ (as given by Shelke et al., 2025).", "known_errors": "Our lab check was on faces of metals, clean and with atoms or small molecules. r²SCAN missed 19 measured shifts of the substrate's own top atoms by 0.07 eV on average, or 20% of their mean size (RPBE by 0.06 eV and PBEsol by 0.06 eV), and by 0.1 at most, and had the right sign in 15 of the 15 of 0.2 eV or more. It missed 34 binding energies by 0.20 eV on average, or 0.05% (RPBE by 0.26 eV and PBEsol by 0.27 eV), and by 0.7 at most. In a change of those from one species or surface to another it missed by 0.29 eV, or 23% of the changes' mean size. That met our own marks. It had no case like this one, with such a species on this sort of substrate, so these values' errors may be larger. A transition metal's own line in a compound is less sure: r²SCAN missed 6 measured shifts of Ti, Cr, Fe and Co between gases by 0.45 eV on average, or 18% (HSE06 by 0.30 eV). The scale of Ru and Co is set in a metallic crystal, and carries over to other materials less well. On such scales r²SCAN's binding energies of gases were off from measurements by -0.1 to +0.1 eV for Sn, -1.2 to -0.3 eV for Ti, -1.1 to -0.3 eV for Cr, +0.3 to +0.4 eV for Fe and +0.2 to +0.9 eV for Co (at most 0.3%), and no other element was tested. A distance between such a line and another element's has that error too, and shifts between like compounds should be surer. On the molecules by which we chose the PAW files, r²SCAN's shifts differed on average from those of all-electron PySCF, whose whole core relaxes, by 0.34 eV for Ru (5%; 3 molecules; 0.07 eV in the final-state part alone), 0.03 eV for O (2%; 8 molecules; 0.05 eV in the final-state part alone), 0.05 eV for C (1%; 10 molecules; 0.03 eV in the final-state part alone) and 0.04 eV for Co (5%; 2 molecules; 0.17 eV in the final-state part alone). In tests on Al, Cu or Ru, a line moved by 0.02 eV on average and 0.07 at most with the holes twice as far apart, at the same coverage (6 holes, in PBEsol); by 0.01 eV on average and 0.02 at most with a finer k-mesh (6 holes, in PBEsol); by 0.04 eV on average and 0.14 at most with a cutoff of 600 eV and exact projectors (6 holes, in r²SCAN). At the top of a tall species the holes' distance moved one by 0.11 eV. No thicker slab of a metal was tested. No shift of a surface species from a free molecule was checked against measurements, and such a one also has the error of the face's vacuum level. The lines are for this coverage, and include the field of the species in the other cells. In three PBEsol tests outside metals, a quarter of the coverage moved a line by 0.14 to 0.37 eV, or 14 to 27% of the species' change to the vacuum level. A line also depends on its structure: bonds 0.02 Å shorter moved one molecule's Hf 4f by 0.22 eV.", "substrate": {"about": "Its own lines are of a hole in a supercell of 36 atoms of the bulk crystal, at the slab's calculated lattice. The scales' crystals have lattices of their own, so even a pure metal's line can differ a little from the one that sets its scale.", "binding_energy_eV": {"Co 2p3/2": {"r²SCAN": 778.42, "RPBE": 778.29, "PBEsol": 778.35}}, "clean_face's_work_function_eV": {"r²SCAN": 5.01, "RPBE": 4.78, "PBEsol": 5.1}, "work_function_with_the_species_in_r²SCAN_eV": 4.0}, "lines": [{"line": "Ru 3d5/2", "atom": "Ru1", "which_is": "Ru in Ru(chd)(CO)3, bonded to 7 C, and to Co of the surface", "atoms_like_it_with_itself": 1, "bond_lengths_ang": {"C": "1.98 to 2.26", "surface Co": [2.57]}, "height_over_the_clean_face's_outermost_heavy_atom_ang": 2.2, "binding_energy_eV": {"r²SCAN": 280.49, "RPBE": 280.45, "PBEsol": 280.38}, "shifts": [{"from": "free Ru(chd)(CO)3's Ru bonded to 7 C", "eV": {"r²SCAN": -1.92, "RPBE": -1.99, "PBEsol": -1.75}, "initial-state_part_in_r²SCAN_eV": 0.6, "final-state_part_in_r²SCAN_eV": -2.52}], "in_r²SCAN": {"bader_charge_without_and_with_the_hole_e": [0.59, 0.22], "species'_gain_of_bader_electrons_with_the_hole": 0.96, "correction_for_the_hole's_images_already_included_eV": -0.01}}, {"line": "O 1s", "atom": "O2", "which_is": "O in Ru(chd)(CO)3, bonded to C, and to 2 Co of the surface", "atoms_like_it_with_itself": 1, "bond_lengths_ang": {"C": [1.25], "surface Co": [2.18, 2.2]}, "height_over_the_clean_face's_outermost_heavy_atom_ang": 1.9, "binding_energy_eV": {"r²SCAN": 531.52, "RPBE": 531.48, "PBEsol": 531.64}, "shifts": [{"from": "free Ru(chd)(CO)3's O bonded to C", "eV": {"r²SCAN": -2.66, "RPBE": -2.75, "PBEsol": -2.47}, "initial-state_part_in_r²SCAN_eV": 0.38, "final-state_part_in_r²SCAN_eV": -3.04}], "in_r²SCAN": {"bader_charge_without_and_with_the_hole_e": [-1.18, -0.79], "species'_gain_of_bader_electrons_with_the_hole": 0.85, "correction_for_the_hole's_images_already_included_eV": 0.0}}, {"line": "C 1s", "atom": "C3", "which_is": "C in Ru(chd)(CO)3, bonded to O and Ru, and to 2 Co of the surface", "atoms_like_it_with_itself": 1, "bond_lengths_ang": {"O": [1.25], "Ru": [1.98], "surface Co": [1.85, 2.2]}, "height_over_the_clean_face's_outermost_heavy_atom_ang": 1.5, "binding_energy_eV": {"r²SCAN": 285.45, "RPBE": 285.43, "PBEsol": 285.63}, "shifts": [{"from": "free Ru(chd)(CO)3's C bonded to O and Ru", "eV": {"r²SCAN": -2.61, "RPBE": -2.55, "PBEsol": -2.33}, "initial-state_part_in_r²SCAN_eV": 0.66, "final-state_part_in_r²SCAN_eV": -3.27}], "in_r²SCAN": {"bader_charge_without_and_with_the_hole_e": [0.45, -0.25], "species'_gain_of_bader_electrons_with_the_hole": 1.08, "correction_for_the_hole's_images_already_included_eV": 0.0}}, {"line": "O 1s", "atom": "O4", "which_is": "O in Ru(chd)(CO)3, bonded to C, and to Co of the surface", "atoms_like_it_with_itself": 2, "bond_lengths_ang": {"C": [1.22], "surface Co": [2.19]}, "height_over_the_clean_face's_outermost_heavy_atom_ang": 2.2, "binding_energy_eV": {"r²SCAN": 530.8, "RPBE": 530.8, "PBEsol": 530.93}, "shifts": [{"from": "free Ru(chd)(CO)3's O bonded to C", "eV": {"r²SCAN": -3.36, "RPBE": -3.41, "PBEsol": -3.16}, "initial-state_part_in_r²SCAN_eV": -0.23, "final-state_part_in_r²SCAN_eV": -3.13}], "in_r²SCAN": {"bader_charge_without_and_with_the_hole_e": [-1.15, -0.77], "species'_gain_of_bader_electrons_with_the_hole": 0.88, "correction_for_the_hole's_images_already_included_eV": 0.0}}, {"line": "C 1s", "atom": "C5", "which_is": "C in Ru(chd)(CO)3, bonded to O and Ru, and to 3 Co of the surface", "atoms_like_it_with_itself": 2, "bond_lengths_ang": {"O": [1.23], "Ru": [2.17], "surface Co": [1.93, 2.06, 2.1]}, "height_over_the_clean_face's_outermost_heavy_atom_ang": 1.5, "binding_energy_eV": {"r²SCAN": 285.22, "RPBE": 285.25, "PBEsol": 285.45}, "shifts": [{"from": "free Ru(chd)(CO)3's C bonded to O and Ru", "eV": {"r²SCAN": -2.79, "RPBE": -2.69, "PBEsol": -2.47}, "initial-state_part_in_r²SCAN_eV": 0.44, "final-state_part_in_r²SCAN_eV": -3.23}], "in_r²SCAN": {"bader_charge_without_and_with_the_hole_e": [0.44, -0.24], "species'_gain_of_bader_electrons_with_the_hole": 1.09, "moment_without_and_with_the_hole_muB": [-0.07, -0.12], "range_of_the_like_atoms'_initial-state_shifts_from_this_one_eV": [0.0, 0.1], "correction_for_the_hole's_images_already_included_eV": 0.0}}, {"line": "C 1s", "atom": "C6", "which_is": "C in Ru(chd)(CO)3, bonded to H, 2 C and Ru", "atoms_like_it_with_itself": 4, "bond_lengths_ang": {"H": [1.09], "C": [1.42, 1.51], "Ru": [2.26]}, "height_over_the_clean_face's_outermost_heavy_atom_ang": 3.8, "binding_energy_eV": {"r²SCAN": 283.98, "RPBE": 284.03, "PBEsol": 284.13}, "shifts": [{"from": "free Ru(chd)(CO)3's C bonded to H, 2 C and Ru (the one at 290.13 eV in r²SCAN, 1.43, 1.51 and 2.22 Å from its heavy neighbours)", "eV": {"RPBE": -1.25, "PBEsol": -1.07}, "initial-state_part_in_r²SCAN_eV": 0.96, "final-state_part_in_r²SCAN_eV": -2.09}], "in_r²SCAN": {"bader_charge_without_and_with_the_hole_e": [-0.11, -1.16], "species'_gain_of_bader_electrons_with_the_hole": 0.84, "range_of_the_like_atoms'_initial-state_shifts_from_this_one_eV": [-0.01, 0.28], "correction_for_the_hole's_images_already_included_eV": -0.04}}, {"line": "C 1s", "atom": "C7", "which_is": "C in Ru(chd)(CO)3, bonded to 2 H and 2 C", "atoms_like_it_with_itself": 2, "bond_lengths_ang": {"H": [1.09, 1.1], "C": [1.51, 1.53]}, "height_over_the_clean_face's_outermost_heavy_atom_ang": 4.6, "doubt": "With a hole in every cell the work function is under 2 eV, so the species probably draws too many electrons. In one such test, putting the holes twice as far apart cut those by 30%, and the line by 0.11 eV. The hole draws much of an electron from the slab, although it lies over 4 Å above the surface. That state may be weak in a spectrum, whose main line would then lie higher.", "binding_energy_eV": {"r²SCAN": 284.78, "RPBE": 284.83, "PBEsol": 284.81}, "shifts": [{"from": "free Ru(chd)(CO)3's C bonded to 2 H and 2 C", "eV": {"r²SCAN": -0.8, "RPBE": -0.91, "PBEsol": -0.74}, "initial-state_part_in_r²SCAN_eV": 0.74, "final-state_part_in_r²SCAN_eV": -1.54}], "in_r²SCAN": {"bader_charge_without_and_with_the_hole_e": [0.03, -1.07], "species'_gain_of_bader_electrons_with_the_hole": 0.79, "correction_for_the_hole's_images_already_included_eV": -0.18}}, {"line": "Co 2p3/2", "atom": "Co8", "which_is": "surface Co bonded to 9 Co, and to 2 C and Ru of the species", "atoms_like_it_with_itself": 1, "bond_lengths_ang": {"Co": "2.41 to 2.59", "species C": [2.06, 2.06], "species Ru": [2.57]}, "height_over_the_clean_face's_outermost_heavy_atom_ang": 0.1, "doubt": "The atom has a moment, so its measured line is split by the hole's spin, and this is only about the mean of those parts.", "binding_energy_eV": {"r²SCAN": 778.32, "RPBE": 778.27, "PBEsol": 778.31}, "shifts": [{"from": "the substrate's own line", "eV": {"r²SCAN": -0.1, "RPBE": -0.03, "PBEsol": -0.04}, "initial-state_part_in_r²SCAN_eV": -0.2, "final-state_part_in_r²SCAN_eV": 0.1}], "in_r²SCAN": {"bader_charge_without_and_with_the_hole_e": [0.16, 0.06], "moment_without_and_with_the_hole_muB": [1.46, 0.31], "correction_for_the_hole's_images_already_included_eV": 0.0}}, {"line": "Co 2p3/2", "atom": "Co9", "which_is": "surface Co bonded to 9 Co, and to C and O of the species", "atoms_like_it_with_itself": 3, "bond_lengths_ang": {"Co": "2.42 to 2.54", "species C": [2.1], "species O": [2.16]}, "height_over_the_clean_face's_outermost_heavy_atom_ang": 0.0, "doubt": "The atom has a moment, so its measured line is split by the hole's spin, and this is only about the mean of those parts.", "binding_energy_eV": {"r²SCAN": 778.37, "RPBE": 778.19, "PBEsol": 778.24}, "shifts": [{"from": "the substrate's own line", "eV": {"r²SCAN": -0.05, "RPBE": -0.11, "PBEsol": -0.11}, "initial-state_part_in_r²SCAN_eV": -0.11, "final-state_part_in_r²SCAN_eV": 0.06}], "in_r²SCAN": {"bader_charge_without_and_with_the_hole_e": [0.17, 0.05], "moment_without_and_with_the_hole_muB": [1.74, 0.45], "range_of_the_like_atoms'_initial-state_shifts_from_this_one_eV": [-0.06, 0.03], "correction_for_the_hole's_images_already_included_eV": 0.0}}, {"line": "Co 2p3/2", "atom": "Co10", "which_is": "surface Co bonded to 9 Co, and to C of the species", "atoms_like_it_with_itself": 3, "bond_lengths_ang": {"Co": "2.38 to 2.55", "species C": [1.93]}, "height_over_the_clean_face's_outermost_heavy_atom_ang": 0.2, "doubt": "The atom has a moment, so its measured line is split by the hole's spin, and this is only about the mean of those parts.", "binding_energy_eV": {"r²SCAN": 778.38, "RPBE": 778.22, "PBEsol": 778.26}, "shifts": [{"from": "the substrate's own line", "eV": {"r²SCAN": -0.04, "RPBE": -0.08, "PBEsol": -0.09}, "initial-state_part_in_r²SCAN_eV": -0.07, "final-state_part_in_r²SCAN_eV": 0.03}], "in_r²SCAN": {"bader_charge_without_and_with_the_hole_e": [0.1, -0.01], "moment_without_and_with_the_hole_muB": [1.58, 0.31], "range_of_the_like_atoms'_initial-state_shifts_from_this_one_eV": [-0.12, 0.02], "correction_for_the_hole's_images_already_included_eV": 0.0}}, {"line": "Co 2p3/2", "atom": "Co11", "which_is": "surface Co bonded to 9 Co, and to O of the species", "atoms_like_it_with_itself": 1, "bond_lengths_ang": {"Co": "2.38 to 2.50", "species O": [2.18]}, "height_over_the_clean_face's_outermost_heavy_atom_ang": 0.1, "doubt": "The atom has a moment, so its measured line is split by the hole's spin, and this is only about the mean of those parts.", "binding_energy_eV": {"r²SCAN": 778.24, "RPBE": 778.05, "PBEsol": 778.11}, "shifts": [{"from": "the substrate's own line", "eV": {"r²SCAN": -0.17, "RPBE": -0.25, "PBEsol": -0.24}, "initial-state_part_in_r²SCAN_eV": -0.17, "final-state_part_in_r²SCAN_eV": 0.0}], "in_r²SCAN": {"bader_charge_without_and_with_the_hole_e": [0.16, 0.04], "moment_without_and_with_the_hole_muB": [1.86, 0.52], "correction_for_the_hole's_images_already_included_eV": 0.0}}], "agreement_of_the_functionals": {"shifts_whose_sign_they_agree_on": 8, "shifts_whose_sign_they_disagree_on": 0, "other_shifts_within_0.1_eV_of_zero_in_one_or_more": 3, "their_mean_span": "0.18 eV, or 13% of the shifts' mean size"}, "clean_face's_top_atoms'_binding_energies_in_r²SCAN_eV": ["Co bonded to 9 Co, 0.0 Å deep: 778.28", "Co bonded to 12 Co, 1.9 Å deep: 778.47"], "structure": {"about": "In Å, with z along the outward normal. The atoms with lines are numbered, and the rest of the species and the slab's nearest atoms follow.", "cell_ang": [[9.853, 0.0, 0.0], [-4.927, 8.533, 0.0], [0.0, 0.0, 22.0]], "atoms": ["Ru1 0.00 0.00 0.00", "O2 2.29 2.01 -0.37", "C3 1.38 1.23 -0.72", "O4 0.56 -2.98 -0.01", "C5 -2.01 -0.39 -0.69", "C6 -0.42 1.55 1.59", "C7 1.83 0.76 2.36", "Co8 -0.78 -1.24 -2.10", "Co9 -3.27 -1.19 -2.18", "Co10 -1.93 0.96 -2.07", "Co11 1.75 3.15 -2.15", "C 0.87 1.95 2.27", "C -1.03 0.31 1.90", "C -0.15 -0.80 2.00", "C 1.23 -0.49 1.76", "H 2.09 0.54 3.41", "H 2.77 0.98 1.86", "H 0.62 2.33 3.27", "H 1.33 2.77 1.73", "H -1.07 2.36 1.29", "H -2.10 0.17 1.91", "H -0.52 -1.81 2.12", "H 1.90 -1.33 1.62", "O -2.93 -0.91 -0.07", "C 0.48 -1.92 -0.63", "Co 0.44 1.03 -2.30", "Co 1.69 -1.13 -2.01", "Co 0.50 -3.33 -2.17", "Co 3.01 0.98 -2.18", "Co 2.92 5.22 -2.29", "Co -3.21 -2.56 -4.17", "Co -4.44 -0.45 -4.16", "Co -1.98 -0.44 -4.10", "Co -4.45 -3.31 -2.27", "Co 2.94 3.81 -4.17", "Co -0.74 -2.58 -4.16", "Co -5.72 -1.15 -2.27", "Co -4.41 0.98 -2.27", "Co -3.17 3.08 -2.25", "Co 0.49 3.81 -4.18", "Co 1.72 1.70 -4.15", "Co -0.75 3.12 -2.27", "Co 4.22 3.10 -2.29", "Co 0.47 -0.46 -4.14", "Co -0.76 1.70 -4.21", "Co -3.19 1.68 -4.16", "Co -6.87 -3.28 -2.24", "Co -5.68 -2.58 -4.18", "Co -8.15 -2.55 -4.10"]}, "run_times": ["the ground state of a slab in VASP, in PBEsol and then RPBE and then r²SCAN (85 atoms): 8,264 s on 16 vCPUs (AMD EPYC).", "a core hole of a slab in VASP, in PBEsol and then RPBE and then r²SCAN, 11 runs (85 atoms): 5,083 to 11,134 s each on 16 vCPUs (AMD EPYC, Intel Xeon)."]}